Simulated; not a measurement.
{"formula": "Y3AsS2", "space_group": "Immm", "property": "plasma frequency and Fermi velocity", "method": {"name": "r²SCAN", "program": "The DFT code and BoltzTraP2 26.3.1", "known_error": "In our tests on 28 metals, its plasma frequencies missed the measured ones by 13% in the median and were mostly too high, most of all in the magnets Fe and FeSn, at 1.7 and 2.6 times the measured."}, "notes": ["BoltzTraP2 interpolated the bands from 639 irreducible k-points. The sums over the Fermi surface are at 300 K, without spin–orbit coupling. The plasma frequency is Drude's, unscreened. All electrons are taken to have one mean free path λ, which isn't calculated. Correlations that make electrons heavier are left out."], "structure": {"cell": {"a": 3.99, "b": 5.634, "c": 11.921}, "sites": [["Y", "2a", 0, 0, 0], ["Y", "4i", 0, 0, 0.3323], ["As", "2d", 0.5, 0, 0.5], ["S", "4j", 0.5, 0, 0.1664]], "relaxed_in": "r²SCAN", "starting_structure": "a calculated one from the Alexandria database"}, "values": {"plasma_frequency_eV": 5.51, "rms_fermi_velocity_1e5_m_per_s": 8.37, "resistivity_times_mean_free_path_1e-16_ohm_m2": 14.0, "lowest_plasma_frequency_eV": 5.26, "highest_plasma_frequency_eV": 5.81, "resistivity_times_mean_free_path_along_best_axis_1e-16_ohm_m2": 13.2, "resistivity_times_mean_free_path_along_worst_axis_1e-16_ohm_m2": 14.6}, "ground_state": {"method": "r²SCAN", "program": "dft", "energy_above_hull_meV_per_atom": 0, "magnetic_order": "none"}, "notes_on_the_results": {"notes": ["The plasma frequency is 5.81 eV along b, 5.45 along a and 5.26 along c, with a root mean square of 5.51. On their own k-mesh, these sums have 0.37 states per eV and atom at the Fermi level.", "The resistivity times λ is 13.2 × 10⁻¹⁶ Ω m² along b, 14.1 along a and 14.6 along c, with a harmonic mean of 14.0."]}, "run_times": {"this_property": ["r²SCAN single point with band energies (6 atoms, 320 k-points, bands at 98 k-points): 13 s on 4 vCPUs (AMD EPYC).", "r²SCAN single point with band energies, 4 runs (6 atoms, 320 k-points): from 9 s (bands at 320 k-points) to 14 s (bands at 249 k-points) on 16 vCPUs (AMD EPYC), summing to 48 s.", "BoltzTraP2, band interpolation and Boltzmann transport, 3 runs (6 atoms, 4 bands): from 9 s (98 irreducible k-points) to 15 s (639 irreducible k-points) on 4 vCPUs (Intel Xeon), summing to 34 s.", "Together these used 16 vCPU-minutes."]}}